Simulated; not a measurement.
{"formula": "KF", "space_group": "Fm-3m", "property": "lattice thermal conductivity", "of": {"temperature_K": 300}, "method": {"name": "the phonons' Boltzmann equation with three-phonon, four-phonon and isotope scattering, and wave-like tunnelling between branches, on forces from r²SCAN", "program": "Our DFT code, phono3py 4.13 and FourPhonon 1.3, with our own scripts for the force constants", "known_error": "In our test of r²SCAN near 300 K on 7 crystals with such strongly damped phonons, it was typically a factor of 1.4 from the measured value, and mostly too low."}, "notes": ["The conductivity is a mean over directions, for the perfect lattice as it is at 0 K, whether or not that survives to this temperature.", "The force constants were fitted to the forces in 72 randomly displaced supercells, with Born charges found by perturbation theory in our DFT code with r²SCAN.", "The strongest bonds set the cubic forces' share, which says little of a loosely held atom.", "The carriers' medians are weighted by the heat that each mode carries, and that of the free path needn't be the product of the other two. These medians follow whichever modes still carry the heat, so more scattering can raise them.", "Branches are counted from the lowest at each wavevector.", "The phonons' mesh has 9,261 wavevectors, and a listed mode's share of the heat is that of all its equivalent wavevectors together. The modes nearest Γ also stand for the longer waves that the mesh misses, so their shares, and those of the lowest frequencies, depend on the mesh. The four-phonon rates are sampled at random, so the lifetime and share of a mode that is scattered mostly that way can be far off.", "Tunnelling between branches is in the conductivity, and is left out of the shares of the heat and of the medians.", "The grains' walls are taken to scatter every phonon.", "Wavevectors q are in the reciprocal axes of the conventional cell.", "The remaining notes are on the crystal's structure and ground state.", "The gap of a halide in r²SCAN is typically 25 to 35% too narrow, by our tests."], "caution": "Some of these results are doubtful; see the notes after them.", "values": {"conductivity_W_per_m_K": 6.3, "isotopically_pure_conductivity_W_per_m_K": 6.3, "conductivity_in_100_nm_grains_W_per_m_K": 5.0, "frequency_below_which_heat_is_carried_in_100_nm_grains_cm-1": {"50%": 99, "90%": 157}, "percent_of_heat_by_the_lowest_three_branches_in_100_nm_grains": 95, "lattice_thermal_diffusivity_mm2_per_s": 3.0, "isochoric_heat_capacity_MJ_per_m3_K": 2.08, "heat_carriers": {"median_free_path_nm": 12, "median_speed_km_per_s": 2.4, "median_lifetime_ps": 4.4, "percent_of_heat_capacity_that_carries_half_the_heat": 6.3}, "frequency_below_which_heat_is_carried_cm-1": {"50%": 91, "90%": 153}, "percent_of_heat_by_frequency_cm-1": {"0 to 20": 6, "20 to 40": 14, "40 to 60": 11, "60 to 80": 12, "80 to 100": 17, "100 to 120": 16, "120 to 140": 12, "140 to 160": 7, "160 to 180": 3, "over 180": 4}, "percent_of_heat_by_branch": {"1": 40, "2": 31, "3": 25, "4": 1, "5": 0, "6": 3}, "modes_that_carry_the_most_heat": [{"branch": 3, "at": "q = (1/21, 1/21, 1/21)", "equivalent_wavevectors": 8, "frequency_cm-1": 23, "speed_km_per_s": 4.5, "lifetime_ps": 98, "percent_of_heat": 5.5}, {"branch": 1, "at": "q = (2/21, 2/21, 0)", "equivalent_wavevectors": 12, "frequency_cm-1": 19, "speed_km_per_s": 2.2, "lifetime_ps": 110, "percent_of_heat": 1.8}, {"branch": 2, "at": "q = (2/21, 0, 0)", "equivalent_wavevectors": 6, "frequency_cm-1": 13, "speed_km_per_s": 2.2, "lifetime_ps": 170, "percent_of_heat": 1.6}, {"branch": 1, "at": "q = (2/21, 0, 0)", "equivalent_wavevectors": 6, "frequency_cm-1": 13, "speed_km_per_s": 2.2, "lifetime_ps": 170, "percent_of_heat": 1.6}, {"branch": 1, "at": "q = (4/21, 2/21, 0)", "equivalent_wavevectors": 24, "frequency_cm-1": 29, "speed_km_per_s": 2.2, "lifetime_ps": 61, "percent_of_heat": 1.6}, {"branch": 1, "at": "q = (2/7, 2/21, 0)", "equivalent_wavevectors": 24, "frequency_cm-1": 41, "speed_km_per_s": 2.1, "lifetime_ps": 40, "percent_of_heat": 0.9}, {"branch": 1, "at": "q = (2/7, 4/21, 0)", "equivalent_wavevectors": 24, "frequency_cm-1": 48, "speed_km_per_s": 2.3, "lifetime_ps": 31, "percent_of_heat": 0.8}, {"branch": 1, "at": "q = (5/21, 1/7, 1/21)", "equivalent_wavevectors": 48, "frequency_cm-1": 41, "speed_km_per_s": 2.6, "lifetime_ps": 12, "percent_of_heat": 0.8}], "heat_capacity_weighted_anharmonic_linewidth_percent_of_frequency": 4.5, "that_linewidth_without_four_phonon_scattering_percent": 2.1, "cubic_forces_at_classical_thermal_displacements_percent_of_harmonic": 29, "four_phonon_percent_of_heat_carrying_phonons_scattering": 26, "tunnelling_percent_of_conductivity": 2}, "measured": ["The measured thermal conductivity of the lattice is 7.1 W/(m K), at room temperature (quoted by Abou Haibeh and Huberman, arXiv:2311.05107, 2023).", "Defects scatter too, so a real sample's value tends to lie below a perfect crystal's.", "Measured: thermal conductivity 6.43 W/(m K) (300 K).", "Measured: thermal conductivity 7.1 W/(m K) (293 K)."], "structure": {"cell": {"a": 5.318}, "sites": [["K", "4a", 0, 0, 0], ["F", "4b", 0.5, 0.5, 0.5]], "relaxed_in": "r²SCAN", "starting_structure": "a measured one from the Crystallography Open Database"}, "ground_state": {"method": "r²SCAN", "program": "our DFT code", "energy_above_hull_meV_per_atom": 0, "magnetic_order": "none"}, "notes_on_the_results": {"notes": ["The conductivity would be 47% higher without four-phonon scattering, and 2% lower in the relaxation-time approximation.", "Our own correction for the longest sound waves, which phono3py's mesh samples poorly, gives 5% of the conductivity.", "By the fitted force constants, the lowest optical mode at Γ is 193 cm⁻¹, with 67% of its kinetic energy on F and 33% on K; and the lowest mode of the waves that double the cell, at X, is 85 cm⁻¹, moving the atoms mostly across the wavevector, with 68% of its kinetic energy on K and 32% on F.", "At 300 K its phonons are strongly damped. Heat then also shifts their frequencies, which is left out, and can change the value by a third or more.", "A separate calculation of its harmonic spectrum, by frozen waves, found no imaginary mode at its own wavevectors.", "The remaining notes are on the crystal's structure and ground state.", "Only estimates put some other structures of this formula higher, so one may still be lower. They rest partly on a stored DFT result in ABINIT's r²SCAN, shifted by a fit to the scale of our DFT code's r²SCAN, and partly on a structure that a learned potential relaxed, and DFT didn't."]}, "run_times": {"this_property": ["Drawing of randomly displaced supercells: 2 s on 4 vCPUs (Intel Xeon).", "Our DFT code, r²SCAN single point, 74 runs: from 6 s (20 atoms, 2×2×2 k-mesh) to 18 s (32 atoms, 2×2×2 k-mesh) on 4 vCPUs (AMD EPYC), summing to 13 min.", "Our DFT code, r²SCAN single point, 2 runs (30 atoms, 18 k-points): 11 to 12 s each on 16 vCPUs (AMD EPYC).", "Our DFT code, r²SCAN DFPT permittivity and Born charges with their ground state (2 atoms, 6×6×6 k-mesh, further k-points of its own for the field's response): 6 s on 4 vCPUs (AMD EPYC).", "phono3py and FourPhonon, phonon Boltzmann transport with three-phonon scattering and randomly sampled four-phonon processes, after a fit of force constants to given forces (2 atoms, 9,261 three-phonon q-points): 2.1 min on 16 vCPUs (Intel Xeon).", "Together these used 93 vCPU-minutes."]}}